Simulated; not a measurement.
{"formula": "BaYS2F", "space_group": "P4/mmm", "property": "effective masses", "method": {"name": "r²SCAN+rVV10 without spin–orbit coupling or phonons, as the bare bands' conductivity masses, averaged over each edge's carriers at 300 K", "program": "The DFT code and BoltzTraP2 26.3.1", "known_error": "In our tests against HSE06 with spin–orbit coupling, r²SCAN's mean masses were 8% off for the electrons of 12 semiconductors and 13% off for the holes of nine, which were mostly too light."}, "notes": ["A carrier's mass is the harmonic mean over directions.", "The distance to the next band is the least at one k-point, among the states within 0.1 eV of the edge.", "The remaining notes are on the crystal's structure and ground state.", "The gap in r²SCAN+rVV10 is typically 20 to 30% too narrow, by our tests."], "structure": {"cell": {"a": 5.328, "c": 4.324}, "sites": [["Ba", "1a", 0, 0, 0], ["Y", "1d", 0.5, 0.5, 0.5], ["S", "2e", 0, 0.5, 0.5], ["F", "1c", 0.5, 0.5, 0]], "relaxed_in": "r²SCAN+rVV10", "starting_structure": "a calculated one from the Alexandria database"}, "values": {"electron_mass_mₑ": 0.4, "electron_masses_by_direction_mₑ": {"in the ab plane": 0.29, "along c": 1.7}, "electron_density_of_states_mass_mₑ": 0.51, "effective_density_of_conduction_states_at_300_K_per_cm3": 9.1e+18, "conduction_bottom_at": "Γ", "distance_to_the_next_conduction_band_eV": 0.32, "hole_mass_mₑ": 0.65, "hole_masses_by_direction_mₑ": {"in the ab plane": 0.47, "along c": 3.2}, "hole_density_of_states_mass_mₑ": 0.82, "effective_density_of_valence_states_at_300_K_per_cm3": 1.9e+19, "valence_top_at": "A", "distance_to_the_next_valence_band_eV": 1.16}, "ground_state": {"method": "r²SCAN+rVV10", "program": "dft", "energy_above_hull_meV_per_atom": 48, "magnetic_order": "none"}, "run_times": {"this_property": ["r²SCAN+rVV10 single point with band energies, 4 runs (5 atoms, 72 k-points): from 8 s (bands at 58 k-points) to 11 s (bands at 148 k-points) on 4 vCPUs (AMD EPYC), summing to 38 s.", "r²SCAN+rVV10 single point with band energies, 2 runs (5 atoms, 72 k-points, bands at 320 k-points): 6 s each on 16 vCPUs (AMD EPYC).", "BoltzTraP2, band interpolation and Boltzmann transport (5 atoms, 5 bands, 447 irreducible k-points): 27 s on 4 vCPUs (AMD EPYC).", "Together these used 7.5 vCPU-minutes."]}}